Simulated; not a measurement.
{"material": "amorphous C₅₈H₃₂Si₁₀ at 2.470 g/cm³", "nominal_atomic_percent": {"C": 58.0, "H": 32.0, "Si": 10.0}, "how_its_cells_were_made": "Learned potentials (NEPs) cooled 6 melts of about 130 atoms (starting temperature 4000 K) at 8.8 K/ps, at the stated density. Of several coolings of each, the amorphous one of lowest energy was annealed by the learned potential PET-MAD. The amorphous ones were 5 from NEP89. VASP, in r²SCAN+rVV10 without spin, then relaxed each glass's atoms at 0 K. Springs hindered gas molecules from forming while it was hot. The density is an input. So fast a quench leaves far more dangling bonds than a real film has, and the composition may really crystallise or unmix.", "remarks": ["Some of these results are doubtful; see the notes after them."], "cell": "Number 4 of 5. One cell's values scatter about the glass's.", "atoms_in_the_cell": {"C": 73, "H": 40, "Si": 13}, "structure": {"method": "A learned potential's quench, last relaxed in r²SCAN+rVV10 by our DFT code.", "cubic_cell_side_angstrom": 9.517, "positions_angstrom": {"C": [[7.8, 2.71, 8.14], [0.55, 3.53, 5.41], [8.42, 8.01, 9.02], [8.16, 2.66, 6.67], [5.7, 8.15, 2.14], [1.39, 0.9, 9.34], [0.12, 8.46, 3.56], [6.64, 1.76, 8.35], [1.31, 1.02, 1.21], [9.49, 6.11, 1.34], [6.83, 0.85, 9.32], [1.67, 5.79, 8.49], [4.54, 9.27, 3.85], [7.34, 3.66, 6.01], [2.41, 5.22, 3.44], [1.63, 3.06, 4.54], [4.49, 8.89, 2.47], [8.17, 6.8, 1.63], [3.45, 8.86, 0.14], [3.34, 7.44, 9.04], [8.97, 2.25, 8.96], [2.39, 0.08, 8.83], [5.12, 2.55, 6.43], [5.94, 9.35, 0.11], [7.43, 5.3, 8.18], [6.39, 8.3, 0.95], [4.68, 6.85, 8.66], [8.0, 4.94, 5.69], [4.33, 6.6, 5.06], [4.7, 9.46, 9.1], [4.38, 4.68, 0.17], [0.08, 2.7, 6.38], [2.3, 0.41, 2.08], [2.42, 1.79, 6.98], [3.88, 3.35, 9.26], [3.22, 5.32, 1.03], [1.06, 4.44, 8.56], [6.38, 7.48, 3.16], [3.88, 2.52, 0.96], [1.75, 3.92, 3.29], [0.76, 5.93, 5.17], [7.39, 4.07, 8.69], [0.45, 7.26, 5.69], [2.4, 6.39, 0.2], [5.02, 3.04, 1.79], [7.82, 3.22, 1.38], [7.49, 6.66, 2.85], [1.27, 6.98, 1.11], [4.49, 0.7, 7.95], [1.16, 1.66, 4.06], [0.9, 1.6, 6.99], [9.46, 1.85, 3.11], [7.53, 5.85, 6.81], [2.39, 0.96, 3.42], [3.48, 5.73, 2.5], [4.6, 5.41, 8.39], [5.98, 3.6, 6.07], [5.59, 4.32, 1.08], [3.39, 9.15, 1.62], [6.96, 3.91, 0.57], [7.91, 8.59, 7.71], [3.12, 0.58, 7.53], [9.45, 4.84, 5.35], [2.03, 5.97, 4.51], [0.3, 1.86, 1.69], [5.5, 1.61, 7.44], [3.18, 0.08, 4.4], [0.49, 1.5, 8.44], [0.93, 8.42, 4.86], [7.61, 7.69, 0.7], [2.42, 8.33, 4.69], [2.93, 7.08, 4.79], [8.95, 2.51, 0.81]], "H": [[0.79, 8.69, 2.73], [8.98, 7.1, 8.81], [3.29, 0.63, 5.33], [1.5, 3.8, 7.81], [7.08, 6.05, 8.88], [1.14, 3.97, 0.02], [0.88, 6.51, 8.29], [5.13, 7.41, 7.82], [7.74, 0.84, 0.36], [3.16, 1.81, 3.31], [4.04, 1.48, 0.77], [1.11, 7.43, 6.65], [9.31, 5.47, 0.48], [3.5, 6.82, 2.57], [0.16, 5.45, 2.17], [2.29, 5.84, 7.6], [5.77, 5.16, 1.76], [4.53, 2.99, 8.49], [1.69, 7.2, 2.08], [6.48, 6.12, 6.59], [4.32, 6.18, 6.07], [5.47, 4.51, 5.79], [2.92, 2.59, 1.43], [7.52, 7.77, 5.16], [2.89, 3.48, 8.86], [5.38, 6.95, 9.48], [2.5, 4.51, 1.12], [0.01, 4.49, 8.32], [3.2, 4.26, 6.24], [5.47, 5.01, 7.91], [2.22, 3.34, 2.51], [9.27, 7.47, 3.4], [2.59, 2.5, 7.78], [1.0, 7.95, 0.69], [5.8, 2.29, 1.7], [0.72, 4.06, 2.92], [3.79, 5.15, 7.71], [8.31, 9.48, 1.68], [8.47, 9.51, 7.6], [9.18, 8.73, 9.34]], "Si": [[0.45, 0.6, 5.47], [2.43, 8.3, 7.52], [8.31, 7.43, 6.37], [7.87, 2.95, 3.22], [7.71, 1.11, 5.59], [6.26, 1.21, 3.88], [4.71, 2.97, 3.67], [7.31, 5.13, 3.91], [8.33, 0.26, 3.11], [4.87, 5.27, 3.78], [5.51, 7.99, 4.79], [3.28, 2.88, 5.7], [6.4, 9.18, 6.7]]}}, "density": {"method": "It's an input.", "g_per_cm3": 2.47}, "pressure": {"method": "The static pressure at that density, in r²SCAN+rVV10 by our DFT code.", "known_error": "It was within 1.5 GPa of VASP's in 19 films. It depends on the quench, and isn't a prediction of a deposited film's stress.", "caution": "Some of these results are doubtful; see the notes after them.", "gpa": 13.4, "notes_on_the_results": {"caution": ["At this density the quenched network is strongly compressed, so the values below aren't those of a film that is free of stress."]}}, "thermal_conductivity": {"method": "Calculated by the harmonic theory of Allen and Feldman, in r²SCAN+rVV10 without spin, by our plane-wave PAW DFT code. That relaxed the cell's atoms again at its volume, to 0.003 eV/Å, and found its force constants by perturbation theory, at 500 eV and the k-point (¼, ¼, ¼). They were interpolated to 4×4×4 wavevectors. The long-ranged forces of the Born charges are left out in this cell, where the filled and empty levels at that k-point, which may be a defect's, lie within 0.5 eV, and the levels there are smeared by 0.05 eV. A mode's diffusivity sums its couplings to the others by the heat flux, and we gave that sum's delta function a Gaussian's standard deviation of 2.4 meV, which is four spacings of the lower half of the modes. The modes have Bose–Einstein statistics, and the structure is frozen at every temperature. Anharmonicity, the long free paths of sound waves, any electrons' heat and a film's interfaces are left out.", "known_error": "It failed its check, and can read far too low. For 17 films of silicon nitride, silicon and carbon at room temperature, it gave a median 0.7 of the measured value, and 0.4 to 1.0 for eight in ten. It told them apart no better than one constant does. Hydrogenated silicon came out at a third of the measured value, and a bulk diamond-like carbon at under a tenth. Three carbon films read 0.8 to 1.5 at room temperature, and 0.4 to 0.9 at 100 K.", "cautions": ["Some of these results are doubtful; see the notes after them."], "at_300_k_w_per_m_k": 1.19, "along_x_y_and_z_at_300_k_w_per_m_k": [1.41, 1.11, 1.05], "by_temperature_w_per_m_k": {"100 K": 0.389, "150 K": 0.646, "200 K": 0.864, "250 K": 1.04, "300 K": 1.19, "400 K": 1.4, "500 K": 1.53, "600 K": 1.62}, "notes_on_the_results": {"cautions": ["In this cell, halving or doubling the Gaussian changes the value at 100 K by 16%."]}}, "notes_on_the_results": {"remarks": ["1 of the 6 melts ended with crystallites or stacked layers, and is left out."]}, "run_times": ["r²SCAN+rVV10 relaxation, perturbation theory and Allen–Feldman sums in our DFT code (126 atoms): 482 s on 16 vCPUs (AMD EPYC)."]}